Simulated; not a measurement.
{"formula": "CuIn5S8", "space_group": "P-42m", "property": "electric field gradients and quadrupole couplings", "method": {"name": "r²SCAN", "program": "dft", "known_error": "In our tests on 74 crystals, 83 quadrupole couplings of various elements lay typically 10% from the measured ones, and within 25% four times in five, though small ones can be far off."}, "notes": ["The gradients are for atoms at rest. Vzz is the tensor's principal value of largest size. A coupling is the size of eQVzz/h, for the isotope's tabulated quadrupole moment Q (Stone, IAEA, INDC(NDS)-0833, 2021). A site's number counts its element's sites in the structure's order.", "Spin–orbit coupling is left out, which can move the gradients at and beside In. In our tests it moved some heavy elements' by next to nothing, and Bi's in Bi₂Se₃ by over half.", "The remaining notes are on the crystal's structure and ground state.", "r²SCAN puts Cu's and Ag's filled d levels too high, so such a compound's gap is typically 0.6 to 1.1 eV too narrow, and can close."], "values": {"sites": {"Cu": {"Vzz_1e21_V_per_m2": -1.32, "asymmetry": 0.0, "Vzz_axis": "along c", "isotope": "63Cu", "quadrupole_coupling_size_MHz": 7.04, "highest_NQR_line_MHz": 3.52}, "In1": {"Vzz_1e21_V_per_m2": -0.23, "asymmetry": 0.0, "isotope": "115In", "quadrupole_coupling_size_MHz": 4.23, "highest_NQR_line_MHz": 0.705}, "In2": {"Vzz_1e21_V_per_m2": -8.62, "asymmetry": 0.64, "isotope": "115In", "quadrupole_coupling_size_MHz": 161, "highest_NQR_line_MHz": 25.9}, "S1": {"Vzz_1e21_V_per_m2": -8.0, "asymmetry": 0.3, "isotope": "33S", "quadrupole_coupling_size_MHz": 13.4, "highest_NQR_line_MHz": 6.81}, "S2": {"Vzz_1e21_V_per_m2": -11.7, "asymmetry": 0.47, "isotope": "33S", "quadrupole_coupling_size_MHz": 19.7, "highest_NQR_line_MHz": 10.2}}}, "structure": {"cell": {"a": 5.606, "c": 11.099}, "sites": [["Cu", "1a", 0, 0, 0], ["In", "1b", 0.5, 0.5, 0.5], ["In", "4m", 0, 0.5, 0.2366], ["S", "4n", 0.2365, 0.2365, 0.3796], ["S", "4n", 0.2488, 0.2488, 0.8915]], "relaxed_in": "r²SCAN", "starting_structure": "a guess, made by putting other elements into another crystal's structure, and relaxing or resizing it with learned potentials"}, "ground_state": {"method": "r²SCAN", "program": "dft", "energy_above_hull_meV_per_atom": 38, "magnetic_order": "none"}, "notes_on_the_results": {"notes": ["By Löwdin's projections, Cu's d orbitals hold 9.79 electrons, and dxy + dx²−y² − (dxz + dyz)/2 − dz² is −0.04, with z along the axis of Vzz. These counts move charge from anions to cations, so they compare only between sites with like neighbours, and to about 0.03 electron. A positive imbalance makes Vzz more positive, but uneven p orbitals, which aren't counted, often outweigh it.", "The remaining notes are on the crystal's structure and ground state.", "The crystal lies 38 meV per atom above another structure of this formula, one from the Materials Project in space group F-43m."]}, "run_times": {"this_property": ["r²SCAN single point with electric field gradients (14 atoms, 128 k-points): 21 s on 4 vCPUs (AMD EPYC).", "r²SCAN single point (14 atoms, 128 k-points): 29 s on 4 vCPUs (AMD EPYC).", "Together these used 3.3 vCPU-minutes."]}}